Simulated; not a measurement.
{"formula": "ScSeS", "space_group": "C2/m", "property": "Bader charges", "method": {"name": "r²SCAN, with Bader's analysis of the density", "program": "our DFT code", "known_error": "In our tests on over 100 crystals, our DFT code's and VASP's mean charges of an element differed by 0.01 e in the median, and by about 0.3 e at most, in perchlorates, where our DFT code's match a calculation with all the electrons."}, "notes": ["A Bader charge is not an oxidation state: in a salt it's usually smaller, and in an alloy it also counts how the atoms share the space.", "Our own script averages the atoms' charges, and gives any maximum of the density on a bond between two like atoms of a non-metal or metalloid to those atoms."], "caution": "The crystal's structure or ground state is in some doubt; see the notes after the results.", "structure": {"cell": {"a": 13.991, "b": 3.818, "c": 5.153, "beta": 98.12}, "sites": [["Sc", "4i", 0.1779, 0, 0.222], ["Se", "4i", 0.4622, 0, 0.7792], ["S", "4i", 0.1944, 0, 0.729]], "relaxed_in": "r²SCAN", "starting_structure": "a calculated one from the Alexandria database"}, "values": {"mean_charges_e": {"Sc": 1.85, "Se": -0.58, "S": -1.27}, "mean_basin_volumes_Å3": {"Sc": 10.5, "Se": 29.5, "S": 28.1}}, "ground_state": {"method": "r²SCAN", "program": "our DFT code", "energy_above_hull_meV_per_atom": 63, "magnetic_order": "none"}, "notes_on_the_results": {"notes": ["The remaining notes are on the crystal's structure and ground state.", "In r²SCAN, a gap as narrow as this crystal's is often half the real one, or less."]}, "run_times": {"this_property": ["Our DFT code, r²SCAN single point with Bader charges (6 atoms, 288 k-points): 19 s on 4 vCPUs (AMD EPYC)."]}}